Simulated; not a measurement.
{"fragment": "C2H5", "formula": "C2H5", "face": "ZrSi₂(021)", "about": "Part of a network of reactions for the thermal atomic layer deposition of ZrSi2 on itself. The slab was cut from the crystal at rev-vdW-DF2's lattice (a = 3.698, b = 14.789, c = 3.674 Å), and is 8.9 Å thick, with its lowest 56% of atoms held and Si outermost. In rev-vdW-DF2 it had the lowest surface energy, by only 2.8%, of 36 endings of 9 low-index faces that aren't polar, each in its smallest cell, at chemical potentials midway between those of the film's equilibria with its two neighbouring solids. In rev-vdW-DF2's tests of this slab with Cl, CO and an adatom, a finer k-mesh than the energies' moved an energy of adsorption by up to 0.02 eV (1.3%), a wider cell (where the site was the same) by 0.03 eV (2.3%), and more held layers by 0.10 eV (7.1%), where the percentages are of those energies' mean size. By rev-vdW-DF2's static energies this ending would take up more Si even at the film's Si-poor limit, so a lone fragment here binds to a face that would probably be partly covered.", "method": "Plane-wave PAW DFT. rev-vdW-DF2 made the structures and vibrations, from starts that learned potentials proposed, and r²SCAN+rVV10, optB88-vdW and RPBE are single points on those structures. optB88-vdW is close kin to rev-vdW-DF2, so their agreement shows little, and RPBE has no dispersion, so it binds large fragments too weakly. A star marks what is adsorbed. Each fragment is alone in its cell on a clean face, where a film that grows is crowded and rough. Energies are electronic, with no zero-point energy unless they say so. The slab is Zr18Si36, with its lowest 30 atoms held, in a cell of 0.92 nm² by 25 Å, with a dipole correction. Its k-mesh is 2×2 shifted for structures and 3×3 for energies, which are extrapolated from a Gaussian smearing of 0.2 eV. Each energy had a search for lower electronic states. rev-vdW-DF2's also tested for a magnet, and the other methods have spin only where it found one. Free molecules and solids were relaxed in rev-vdW-DF2 too, in cells and meshes of their own, and each method has one cutoff for them and the slab. Atoms count as bonded within 1.22 times the sum of their covalent radii plus 0.1 Å, and hollows of different stacking aren't told apart. Wavenumbers are with the slab held still, so by the reduced mass the stretch of a bond to one of its atoms is too low, by up to about half where that atom is much the lighter.", "search": "The learned potential PET-MAD relaxed 40 starts, which were made by docking it at random sites. It then tried 16 changes to the lowest. Another learned potential relaxed 96 more starts. DFT relaxed 3 of the proposed structures.", "known_errors": ["Against 9 binding energies of H, O and small molecules on Ru, Rh and Ir, derived from measurements, the mean absolute error was 0.33 eV (29% of the mean size) in rev-vdW-DF2, 0.49 (43%) in r²SCAN+rVV10, 0.33 (29%) in optB88-vdW and 0.29 (25%) in RPBE. In rev-vdW-DF2, all of them were too strong. RPBE's error is mostly that of NH₃ and two alkanes, which it binds too weakly or not at all. In rev-vdW-DF2, 7 differences between them of over 0.2 eV (0.61 on average) were 25% off, and 100% had the right sign. So rev-vdW-DF2 missed our pass mark (0.2 eV and 25%, with differences under 50% off and 85% right in sign). Trends between faces are barely tested. No measured case had a halogen, a precursor or a large ligand, or was on Mo or a compound.", "A random 75 early fragments were searched again, about three times as hard and from another seed. In rev-vdW-DF2 that found a state over 0.1 eV lower (3% of a mean formation energy) in 6 of them, by at most 0.8 eV. The larger ones among them had had about 50 to 65 starts on PET-MAD, where later ones have 112."], "first_starts_that_became_something_else_on_PET-MAD": {"C2H4* + H*": 1}, "formation_energy_eV": {"reaction": "2 CH4(g) → C2H5* + 1.5 H2(g)", "rev-vdW-DF2": 0.28, "r²SCAN+rVV10": 0.29, "optB88-vdW": 0.27, "RPBE": 1.0, "range": "0.73 eV, 159% of their mean size (0.02 eV without RPBE)", "signs": "agree"}, "in_rev-vdW-DF2": {"bonded": "C to 1 Si and 1 Zr; H to 1 Zr", "bonds_to_the_slab_Å": {"C1–Si(s)": [1.94], "C1–Zr(s)": [2.84], "H3–Zr(s)": [2.26]}, "own_bonds_Å": {"C1–H2": 1.1, "C1–H3": 1.13, "C1–C4": 1.53, "C4–H5": 1.1, "C4–H6": 1.1, "C4–H7": 1.1}, "bader_charge_e": -0.66, "bader_charges_e": {"C1": -0.66, "H2": 0.03, "H3": -0.07, "C4": 0.03, "H5": 0.0, "H6": 0.0, "H7": 0.01}, "work_function_eV": {"clean": 4.95, "with_it": 4.51}, "d_band_centre_of_the_bonded_atoms_when_clean_eV": 1.3, "largest_move_of_a_slab_atom_Å": 0.15, "wavenumbers_cm-1": "65 101 159 237 239 479 620 930 987 992 1195 1263 1362 1366 1437 1443 2617 2929 2943 2994 3002", "poses_and_their_eV_above_it_on_the_structures_mesh": [["C to 1 Si and 1 Zr; H to 1 Zr", 0.0], ["C to 1 Si", 0.2]], "structure_Å": "C1 0.00 0.00 1.13; H2 -0.45 -0.94 1.49; H3 -0.89 0.69 1.06; C4 0.92 0.61 2.19; H5 1.77 -0.06 2.41; H6 0.38 0.79 3.13; H7 1.34 1.57 1.85; Zr(s) -1.38 1.06 -1.11; Si(s) 0.89 -0.47 -0.53"}, "run_times": ["a search for a fragment's poses with the learned potential PET-MAD (61 atoms): 253 s on 16 vCPUs (Intel Xeon).", "relaxations with a learned potential, and not DFT (61 atoms): 11 s on one shared H100.", "rev-vdW-DF2 relaxation of a slab, 4 runs (54 to 61 atoms): 18 to 90 s each on 16 vCPUs (AMD EPYC, Intel Xeon).", "rev-vdW-DF2 single point on a slab, with a search for lower electronic states, 3 runs (54 to 61 atoms): 11 to 123 s each on 16 vCPUs (AMD EPYC).", "r²SCAN+rVV10 single point on a slab, with a search for lower electronic states, 2 runs (54 to 61 atoms): 61 to 105 s each on 16 vCPUs (AMD EPYC, Intel Xeon).", "optB88-vdW single point on a slab, with a search for lower electronic states, 2 runs (54 to 61 atoms): 50 to 62 s each on 16 vCPUs (Intel Xeon).", "RPBE single point on a slab, with a search for lower electronic states, 2 runs (54 to 61 atoms): 16 to 23 s each on 16 vCPUs (AMD EPYC, Intel Xeon).", "rev-vdW-DF2 force constants of an adsorbate by finite differences in the DFT code, 2 runs (61 atoms): 241 to 452 s each on 16 vCPUs (AMD EPYC, Intel Xeon)."]}